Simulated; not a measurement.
{"property": "energy of a planar fault", "host": "BAs", "host_structure": "zinc-blende", "fault": "intrinsic stacking fault on (1 1 1)", "condition": "10×10²⁰ free holes per cm³", "series": ["The intrinsic stacking fault on (1 1 1) in zinc-blende BAs, by free carriers"], "definition": "The energy is the excess over the perfect crystal, for each unit of the fault's area. The carriers have a uniform background of opposite charge in place of dopants, in the neutral crystal's lattice. The smearing weakens their binding, and a deep level can draw only on the carriers of this short cell.", "method": "r²SCAN, with plane waves and PAW, in a periodic cell of 34 atoms with no vacuum, and one fault in its 47 Å. The stacking defines the structure, so none was searched for. The atoms and the cell relaxed along the normal, keeping the threefold symmetry. The plane waves faded out smoothly about a cutoff of 390 eV, with Gaussian smearing of 0.1 eV, and energies are taken to zero width. It was relaxed on 15×15×1 k-points, and its energy is on 30×30×2. The DFT code's search for lower electronic states ran on each final structure, and included magnetic ones. HSE06, PBEsol and LDA repeated it as single points on r²SCAN's structures, at 300, 300 and 300 eV. The structures were scaled by 0.997 for PBEsol and 0.989 for LDA, which brings the pure host to that functional's own volume. HSE06 took the coarser mesh, and its energies add r²SCAN's change from that to the finer one. There is no spin–orbit coupling, and no vibration or temperature. Neighbours are listed out to 2.53 Å, or to 1.22 times the nearest one's distance if that is more.", "known_errors": "Against measured intrinsic, I2 and single Shockley faults in 20 semiconductors, the median error was 10% (6 mJ/m²) in r²SCAN, 11% in HSE06, 18% in PBEsol and 29% in LDA. r²SCAN missed by a factor of 1.7 to 4.6 in ZnO, where it was low, and in GaN, InN, BeO, ZnS and ZnSe, where it was high. Other stackings' energies weren't checked. Cells half as long again moved 14 faults' energies by 1.2 mJ/m² (0.5%) on average, and at most by 9 (2.5%). The effect of strain or of carriers hasn't been checked against measurements.", "fault_energy_mJ_per_m2": {"r2SCAN": 52.6, "HSE06": 46.7, "PBEsol": 24.5, "LDA": 24.5}, "agreement": "The methods agree on the sign. They span 28.1, or 76% of their mean size.", "at_the_fault_r2SCAN": {"energy_for_each_cell_of_the_plane_meV": 32.6, "area_of_that_cell_ang2": 9.91, "on_the_coarser_mesh_mJ_per_m2": 53.6, "expansion_along_the_normal_ang": 0.045, "layers_by_cubic_or_hexagonal_stacking": "cccccccchhccccccc", "nearest_inequivalent_atoms": [{"element": "B", "height_ang": -5.2, "stacking": "cubic", "neighbours_ang": "4 As at 2.071", "bader_charge_e": 0.22}, {"element": "As", "height_ang": -3.13, "stacking": "cubic", "neighbours_ang": "4 B at 2.072", "bader_charge_e": -0.18}, {"element": "B", "height_ang": -2.44, "stacking": "hexagonal", "neighbours_ang": "3 As at 2.073, 1 As at 2.089", "bader_charge_e": 0.21}, {"element": "As", "height_ang": -0.35, "stacking": "hexagonal", "neighbours_ang": "3 B at 2.075, 1 B at 2.089", "bader_charge_e": -0.19}, {"element": "B", "height_ang": 0.35, "stacking": "hexagonal", "neighbours_ang": "3 As at 2.075, 1 As at 2.087", "bader_charge_e": 0.21}, {"element": "As", "height_ang": 2.44, "stacking": "hexagonal", "neighbours_ang": "3 B at 2.074, 1 B at 2.087", "bader_charge_e": -0.19}, {"element": "B", "height_ang": 3.14, "stacking": "cubic", "neighbours_ang": "1 As at 2.069, 3 As at 2.074", "bader_charge_e": 0.22}, {"element": "As", "height_ang": 5.2, "stacking": "cubic", "neighbours_ang": "4 B at 2.071", "bader_charge_e": -0.19}]}, "perfect_crystal_r2SCAN": {"space_group": "F-43m (216)", "unstrained_cell_to_which_the_indices_refer": {"a_ang": 4.785, "b_ang": 4.785, "c_ang": 4.785, "alpha": 90.0, "beta": 90.0, "gamma": 90.0}, "bulk_modulus_at_fixed_shape_and_sites_GPa": 141, "unstrained_gap_eV": 1.38, "atoms": [{"element": "As", "neighbours_ang": "4 B at 2.072", "bader_charge_e": -0.19}, {"element": "B", "neighbours_ang": "4 As at 2.072", "bader_charge_e": 0.22}]}, "structure_r2SCAN": {"space_group": "P3m1 (156)", "cell_ang": [[3.383, 0.0, 0.0], [1.692, 2.93, 0.0], [0.0, 0.0, 47.005]], "atoms_ang": ["B 0.000 0.000 -0.022", "As 0.000 0.000 2.051", "B 3.383 1.953 2.740", "As 3.383 1.953 4.813", "B 1.692 0.977 5.503", "As 1.692 0.977 7.575", "B 0.000 0.000 8.265", "As 0.000 0.000 10.337", "B 3.383 1.953 11.027", "As 3.383 1.953 13.099", "B 1.692 0.977 13.789", "As 1.692 0.977 15.861", "B 0.000 0.000 16.552", "As 0.000 0.000 18.623", "B 3.383 1.953 19.314", "As 3.383 1.953 21.384", "B 1.692 0.977 22.079", "As 1.692 0.977 24.168", "B 3.383 1.953 24.868", "As 3.383 1.953 26.956", "B 1.692 0.977 27.653", "As 1.692 0.977 29.721", "B 0.000 0.000 30.411", "As 0.000 0.000 32.483", "B 3.383 1.953 33.173", "As 3.383 1.953 35.245", "B 1.692 0.977 35.935", "As 1.692 0.977 38.008", "B 0.000 0.000 38.697", "As 0.000 0.000 40.770", "B 3.383 1.953 41.460", "As 3.383 1.953 43.532", "B 1.692 0.977 44.222", "As 1.692 0.977 46.294"]}, "run_times": ["r²SCAN relaxation of the perfect crystal, in the DFT code (2 atoms): 7 s on 8 vCPUs (AMD EPYC).", "r²SCAN relaxation of a fault, with single points of it and of the perfect crystal, in the DFT code (34 atoms): 556 s on 16 vCPUs (Intel Xeon 6975P-C).", "HSE06 single points on r²SCAN's structures, in the DFT code (34 atoms): 745 s on 16 vCPUs (Intel Xeon 6975P-C).", "PBEsol search for the perfect crystal's volume, in the DFT code (2 atoms): 7 s on 8 vCPUs (AMD EPYC).", "PBEsol single points on r²SCAN's structures, in the DFT code (34 atoms): 270 s on 16 vCPUs (Intel Xeon 6975P-C).", "LDA search for the perfect crystal's volume, in the DFT code (2 atoms): 5 s on 8 vCPUs (Intel Xeon).", "LDA single points on r²SCAN's structures, in the DFT code (34 atoms): 290 s on 16 vCPUs (Intel Xeon 6975P-C)."]}